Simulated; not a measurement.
{"formula": "Zn(AsF6)F", "space_group": "Imma", "property": "relaxed structure and formation energy", "method": {"name": "r²SCAN", "program": "dft", "known_error": "On oxides and halides in our tests, it missed measured formation enthalpies by 0.07 eV per atom and volumes by 1% on average. Its competing phases and elements may have used any of our builds. Put on one zero, their energies agreed within 0.13 meV per atom in nine of ten, but about one magnetic run in fifty ended in another state."}, "notes": ["A learned potential took the relaxation's first steps, and DFT finished it. No distortion of lower symmetry was looked for, except any that an order of spins or orbitals brings, so the crystal may be unstable against one.", "The hull is built from a list of measured and predicted phases of these elements, in the same method. Most of those were relaxed by a learned potential and then loosely by DFT, which in a few left the potential's cell as it was.", "A label such as F1 counts that element's sites, in the structure's order.", "The formation energy is relative to hcp Zn, black As (not its usual form) and F₂ molecules.", "Our list of phases has no other structure of this formula, so none was compared.", "The gap of a halide in r²SCAN is typically 25 to 35% too narrow, by our tests."], "structure": {"cell": {"a": 7.064, "b": 10.792, "c": 6.656}, "sites": [["Zn", "4c", 0.25, 0.25, 0.25], ["As", "4a", 0, 0, 0], ["F", "4e", 0, 0.25, 0.3457], ["F", "8h", 0, 0.0249, 0.7475], ["F", "16j", 0.1768, 0.1141, 0.0288]], "relaxed_in": "r²SCAN", "before_relaxation": {"source": "a guess, made by putting other elements into another crystal's structure, and relaxing or resizing it with learned potentials", "space_group": "Imma", "cell": {"a": 7.028, "b": 10.817, "c": 6.628}, "sites": [["Zn", "4c", 0.25, 0.25, 0.25], ["As", "4a", 0, 0, 0], ["F", "4e", 0, 0.25, 0.3465], ["F", "8h", 0, 0.0202, 0.7446], ["F", "16j", 0.1779, 0.1144, 0.0239]]}}, "values": {"formation_energy_eV_per_atom": -2.376, "energy_above_hull_meV_per_atom": 1, "cohesive_energy_eV_per_atom": 3.54, "band_gap_eV": 4.58, "gap_is_direct": true, "least_direct_gap_eV": 4.58, "density_g_per_cm3": 3.58, "volume_Å3_per_atom": 14.09, "magnetic_order": "none", "dimensions_of_bonding": 3, "is_polar": false, "nearest_neighbours_Å": {"As–F": 1.7, "Zn–F": 1.88}, "neighbours": {"Zn": "6 F (2 at 1.88 and 4 at 2.14 Å, the nearest two 180° apart) [ZnF₆ octahedron, uneven bonds, angles 86 to 94°]", "As": "6 F (2 at 1.70 and 4 at 1.76 Å) [AsF₆ octahedron]", "F1": "2 Zn at 1.88 Å (140° apart)", "F2": "1 As at 1.70 Å", "F3": "1 As at 1.76 Å and 1 Zn at 2.14 Å (As–F–Zn 136°)"}, "shortest_distances_of_other_pairs_Å": {"Zn–Zn": 3.53}, "lowest_mixture_of_other_formulas": [{"formula": "Zn(AsF6)2", "space_group": "P-1", "share_of_atoms": 0.833, "formation_energy_eV_per_atom": -2.334, "structure_is_by_analogy": true}, {"formula": "ZnF2", "space_group": "P4_2/mnm", "share_of_atoms": 0.167, "formation_energy_eV_per_atom": -2.591, "structure_is_from": "the Materials Project"}], "energy_above_that_mixture_meV_per_atom": 1}, "notes_on_the_results": {"notes": ["Through its 6 F, Zn shares corners with 2 Zn (Zn–F–Zn 140°) and 4 As. Through its 6 F, As shares corners with 4 Zn.", "The relaxed crystal is itself among the listed phases, one built by analogy with a form of CuAsF₇.", "No moments survive from a start with parallel spins.", "The band gap is direct, at Γ."]}, "run_times": {"relaxation_and_ground_state": ["The learned potential PET-MAD, first guess at the structure, which DFT may not use (18 atoms): 17 s on 4 vCPUs (AMD EPYC).", "r²SCAN single point, 2 runs (18 atoms): 11 s (48 k-points, spin-polarised) and 12 s (144 k-points) on 4 vCPUs (AMD EPYC).", "r²SCAN relaxation (18 atoms, 48 k-points, 7 steps): 15 s on 4 vCPUs (AMD EPYC).", "r²SCAN single point with band energies (18 atoms, 48 k-points, bands at 65 k-points): 7 s on 16 vCPUs (AMD EPYC).", "r²SCAN single point with band energies (18 atoms, 48 k-points, bands at 4 k-points): 7 s on 4 vCPUs (AMD EPYC).", "Together these used 6.0 vCPU-minutes."]}}